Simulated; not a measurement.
{"material": "amorphous Si₁₃Se₈₇", "family": "selector and phase-change alloys", "design": {"base": "Se", "second": "Si", "second_percent": 13, "third": null, "third_percent": 0, "fourth": null, "fourth_percent": 0}, "nominal_atomic_percent": {"Se": 87.0, "Si": 13.0}, "method": "One cell of this glass, which learned potentials quenched from the melt and DFT then relaxed. One cell's values scatter about the glass's. The melts were cooled under a load, which was chosen to bring six trial glasses near their measured densities. So fast a quench leaves more disorder than a real glass has, and the composition may really crystallise or unmix. VASP then calculated the cells in r²SCAN+rVV10 at one k-point, without spin. A cell counts as relaxed if no force is over 0.15 eV/Å. A learned potential proposes how the ions follow a strain or a field, and directions in which it slides are pinned. That can leave one cell's modulus a fifth too high. The moduli are Voigt's averages, an upper bound. Neighbours are counted within 0.4 Å of the sum of their covalent radii but not across four-membered rings, and their means are over the atoms. The mean bond length averages each kind of bond's median. The formation energy is from the elements' crystals and molecules, whose runs had their own cutoff and k-meshes, with no correction. The electrons' responses are plain r²SCAN's. The spectrum is of independent electrons on a finer mesh, with the empty bands raised by HSE06's shift. Tauc's line is fitted where α is 100,000 to 400,000 per cm. The index is at 1550 nm, from that spectrum alone. The index leaves out the defects' absorption, below the Tauc gap or under 0.25 eV in r²SCAN. A nearly gapless cell's index can be a fifth from the others'.", "check_against_measurements": {"summary": "Against measurements on chalcogenide films and glasses, this method's mean error, and its root-mean-square error in a change, were: density 3% low and 4% (32 cases, and 1 with no value); Young's modulus 14% low and 20% (32 cases); index 7% high and 11% (18 cases); dielectric constant κ 4% high and 24% (8 cases, and 2 with no value); Tauc gap 22% low and 29% (27 cases). Over amorphous materials of all sorts, they were 1% high and 2% for 50 bond lengths, and 1% high and 13% for 53 coordination numbers. Between like materials the Tauc gap did no better than predicting no change. There were too few cases to judge dielectric constant κ. No formation energy or thermal conductivity was compared.", "properties": {"density": {"bar": "met", "least_change_taken_as_resolved": "10%"}, "Young's modulus": {"bar": "missed, with an error in a change of 20%, against a bar of 13% and 44% for predicting no change", "least_change_taken_as_resolved": "22%"}, "refractive index": {"bar": "missed, with an error in a change of 11%, against a bar of 3.5% and 22% for predicting no change", "least_change_taken_as_resolved": "13%"}, "mean bond length": {"bar": "missed, with an error in a change of 2.7% among films, against a bar of 2% and 22% for predicting no change", "least_change_taken_as_resolved": "4%"}, "mean coordination number": {"bar": "missed, with an error in a change of 13% (15% among films), against a bar of 10% and 69% for predicting no change", "least_change_taken_as_resolved": "17%"}}, "failed": {"Tauc gap, between like materials": "an error in a change of 29%, against a bar of 9% and 24% for predicting no change"}}, "atoms_in_the_cell": {"Se": 87, "Si": 13}, "density_g_per_cm3": 3.867, "youngs_modulus_gpa": 10.049, "mean_coordination": 2.26, "mean_bond_length_angstrom": 2.325, "formation_energy_ev_per_atom": -0.106, "static_dielectric_constant": 6.938, "refractive_index": 2.385, "tauc_gap_ev": 1.676, "bulk_modulus_gpa": 9.237, "shear_modulus_gpa": 3.81, "electronic_dielectric_constant": 5.689, "hse06_gap_between_levels_at_gamma_ev": 2.056, "failures": [], "structure_from_the_learned_potential": {"cubic_cell_side_angstrom": 14.492, "positions_angstrom": {"Se": [[6.563, 3.805, 12.487], [0.722, 8.513, 6.955], [9.39, 7.441, 7.451], [8.647, 2.804, 2.702], [4.181, 6.097, 14.322], [8.528, 10.84, 8.199], [9.261, 8.628, 12.944], [7.643, 12.312, 4.373], [2.675, 9.766, 6.652], [10.158, 9.848, 4.383], [4.706, 3.009, 8.555], [11.199, 13.597, 12.286], [4.541, 11.909, 0.39], [4.935, 6.996, 11.192], [3.114, 7.112, 4.715], [6.467, 2.476, 1.753], [0.876, 11.049, 9.632], [3.401, 6.128, 8.009], [7.707, 1.076, 10.161], [10.821, 5.673, 4.485], [9.41, 12.266, 9.961], [1.278, 7.853, 13.712], [12.534, 8.552, 9.175], [0.006, 4.885, 0.663], [5.016, 11.021, 9.662], [3.883, 8.33, 2.837], [14.134, 4.948, 7.952], [5.374, 0.515, 13.473], [4.422, 0.903, 9.567], [0.746, 4.563, 9.98], [10.371, 7.733, 9.55], [12.117, 10.576, 8.007], [12.204, 7.063, 12.975], [9.265, 1.648, 8.427], [11.576, 1.908, 4.358], [7.177, 6.846, 10.175], [2.538, 6.056, 12.664], [2.15, 10.934, 11.589], [9.187, 1.174, 13.256], [13.621, 14.083, 0.816], [2.17, 0.457, 9.137], [2.227, 0.696, 6.748], [3.622, 3.501, 4.896], [8.31, 6.674, 13.783], [5.58, 5.753, 7.099], [12.572, 11.729, 11.775], [10.963, 13.174, 2.663], [13.701, 3.832, 11.625], [5.569, 12.775, 11.187], [13.652, 9.352, 5.461], [14.423, 10.644, 0.335], [11.897, 0.836, 10.657], [3.498, 4.55, 1.462], [8.133, 12.728, 0.826], [12.779, 13.934, 8.995], [10.085, 5.326, 6.66], [0.92, 11.184, 2.393], [14.185, 13.651, 4.73], [12.334, 7.671, 0.744], [3.875, 7.979, 9.355], [11.005, 2.219, 14.367], [1.965, 13.188, 12.491], [7.328, 9.193, 2.054], [14.267, 1.613, 12.047], [1.535, 5.525, 2.3], [13.189, 5.796, 4.488], [2.173, 0.43, 2.336], [7.364, 10.038, 12.625], [6.421, 11.811, 7.967], [1.993, 11.785, 7.729], [14.339, 2.96, 6.711], [9.845, 3.885, 1.034], [8.195, 0.891, 6.545], [8.497, 12.009, 13.102], [10.868, 13.136, 6.179], [1.794, 1.833, 13.455], [6.484, 5.777, 3.546], [12.193, 9.998, 0.753], [7.055, 2.701, 5.535], [5.915, 0.373, 2.616], [6.537, 8.958, 5.506], [9.741, 4.328, 11.037], [13.783, 7.883, 3.634], [12.132, 2.126, 6.631], [14.126, 8.256, 12.169], [4.406, 0.118, 6.142], [13.675, 2.888, 1.57]], "Si": [[0.441, 13.437, 2.56], [6.027, 8.018, 3.485], [4.183, 13.11, 12.958], [11.663, 12.03, 9.697], [6.044, 13.611, 0.686], [11.989, 14.152, 4.443], [9.916, 12.105, 4.391], [0.665, 1.296, 0.842], [4.745, 5.484, 4.987], [4.966, 2.329, 6.371], [7.911, 10.07, 4.09], [7.928, 5.512, 11.829], [8.363, 2.64, 11.687]]}}, "structure_relaxed_by_dft": {"cubic_cell_side_angstrom": 14.592, "positions_angstrom": {"Se": [[6.68, 3.893, 12.4], [0.934, 8.446, 7.043], [9.795, 7.624, 7.524], [8.124, 1.947, 3.163], [4.411, 6.079, 14.541], [8.596, 10.646, 8.642], [9.427, 8.662, 13.073], [7.874, 12.209, 4.569], [2.873, 9.727, 6.759], [10.542, 9.938, 4.336], [3.958, 2.95, 8.915], [11.379, 13.568, 12.454], [4.521, 11.605, 14.561], [5.352, 7.345, 11.372], [3.186, 7.02, 4.668], [5.804, 1.67, 2.757], [0.997, 11.163, 9.555], [3.711, 6.192, 8.344], [7.412, 1.304, 9.884], [10.964, 5.778, 4.512], [9.594, 12.013, 10.334], [1.581, 8.156, 13.977], [12.853, 8.713, 9.369], [0.076, 5.142, 0.488], [5.101, 11.406, 9.66], [4.203, 8.452, 3.073], [14.131, 5.083, 7.755], [5.113, 0.444, 13.915], [3.41, 0.706, 9.467], [0.619, 4.77, 9.813], [10.662, 7.877, 9.676], [12.412, 10.662, 8.102], [12.659, 7.386, 13.007], [9.202, 0.727, 8.469], [11.4, 2.046, 4.374], [7.468, 7.002, 10.203], [2.851, 6.422, 12.844], [2.305, 11.045, 11.5], [9.023, 1.056, 12.987], [13.569, 14.394, 0.759], [1.579, 0.294, 8.145], [2.695, 0.28, 5.936], [3.67, 3.542, 5.215], [8.598, 6.588, 13.785], [5.77, 5.913, 7.16], [12.934, 11.953, 11.791], [11.065, 13.309, 2.665], [13.708, 4.076, 11.488], [5.633, 13.168, 11.185], [13.922, 9.261, 5.574], [0.14, 10.974, 0.396], [11.5, 0.732, 10.682], [3.509, 4.375, 1.285], [7.919, 12.785, 1.032], [12.71, 14.113, 9.104], [10.345, 5.452, 6.721], [0.922, 11.675, 2.507], [14.276, 14.24, 4.677], [12.675, 7.953, 0.703], [4.192, 8.172, 9.5], [10.284, 2.287, 14.571], [1.968, 13.25, 12.408], [7.621, 9.074, 2.169], [14.222, 1.826, 11.85], [1.637, 5.464, 2.207], [13.336, 5.776, 4.38], [2.032, 0.882, 2.091], [7.465, 10.021, 12.899], [6.731, 11.94, 8.074], [2.12, 11.837, 7.639], [14.258, 3.017, 6.632], [8.758, 3.341, 1.375], [8.044, 1.07, 6.399], [8.452, 12.051, 13.427], [11.058, 13.31, 6.18], [1.585, 1.869, 13.233], [6.572, 5.64, 3.607], [12.49, 10.279, 0.714], [7.16, 3.25, 6.746], [5.223, 13.996, 2.92], [7.039, 8.76, 5.646], [9.861, 4.252, 10.87], [14.007, 7.899, 3.656], [12.028, 2.241, 6.644], [0.026, 8.604, 12.331], [4.995, 0.269, 6.447], [13.553, 3.188, 1.158]], "Si": [[0.383, 13.917, 2.49], [6.33, 7.921, 3.632], [4.185, 13.186, 12.924], [11.814, 12.075, 9.784], [5.734, 13.368, 0.776], [12.015, 14.431, 4.413], [10.141, 12.178, 4.432], [0.444, 1.562, 0.588], [4.837, 5.479, 5.093], [4.973, 2.53, 6.869], [8.267, 9.994, 4.184], [8.157, 5.533, 11.773], [8.353, 2.652, 11.466]]}}, "run_times": ["melt and quench on a learned NEP in LAMMPS, and an anneal on PET-MAD-S 1.6, 6 runs (100 atoms): 997 to 1,093 s each on 4 vCPUs (AMD EPYC).", "r²SCAN+rVV10 relaxation in VASP, 6 runs (100 atoms): 405 to 2,034 s each on 16 vCPUs (AMD EPYC, Intel Xeon).", "r²SCAN response to a field in VASP, 4 runs (100 atoms): 1,431 to 2,639 s each on 16 vCPUs (AMD EPYC, Intel Xeon).", "r²SCAN+rVV10 force constants in VASP, 4 runs (100 atoms): 411 to 776 s each on 16 vCPUs (AMD EPYC, Intel Xeon).", "r²SCAN+rVV10 elastic constants in VASP, 6 runs (100 atoms): 743 to 1,345 s each on 16 vCPUs (AMD EPYC, Intel Xeon).", "HSE06 levels in VASP, 4 runs (100 atoms): 155 to 284 s each on 16 vCPUs (AMD EPYC, Intel Xeon).", "r²SCAN optical spectrum in VASP, 4 runs (100 atoms): 362 to 965 s each on 16 vCPUs (AMD EPYC, Intel Xeon)."]}